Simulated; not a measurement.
{"formula": "K4Ru2OCl10", "space_group": "I4/mmm", "property": "point defect", "of": {"defect": "Cl vacancy", "site": ["Cl", "4e", 0, 0, 0.2436]}, "method": {"name": "HSE06 supercell at one k-point, with the atoms held where r²SCAN+rVV10 left them after a search in PBEsol, and corrected for its size", "program": "VASP 6.6.1, with our DFT code for the band gap and the permittivities, and pydefect 0.10.1 for the correction", "known_error": "Seven anion vacancies' levels were 0.5 eV from measured ones on average."}, "notes": ["Charges from +3 to −1 were calculated, in a supercell of 51 atoms whose images lie 9.8 Å apart. There, at one mean-value k-point, away from Γ, VASP relaxed eleven defect structures with PBEsol, and then, with r²SCAN+rVV10, the best at each charge that the defect held. A relaxation stops, often at its first step in the second functional, once it is predicted to gain under 4 meV more in the first or 8 meV in the second, and that gain is counted. One that runs out of steps may have up to 50 meV left. The size correction (after Kumagai and Oba) uses a static permittivity of 6.5 to 8.0 by axis. Of two sites it is on the one that is lowest at a charge of +1, by 0.00 eV in PBEsol. Its other charges were started only there, and on another site its levels may differ."], "caution": "Some of these results are doubtful; see the notes after them.", "structure": {"cell": {"a": 7.055, "c": 16.827}, "sites": [["K", "4c", 0, 0.5, 0], ["K", "4d", 0, 0.5, 0.25], ["Ru", "4e", 0, 0, 0.1059], ["O", "2a", 0, 0, 0], ["Cl", "4e", 0, 0, 0.2436], ["Cl", "16m", 0.2381, 0.2381, 0.114]], "relaxed_in": "r²SCAN+rVV10", "starting_structure": "a calculated one from the Materials Project"}, "values": {}, "ground_state": {"method": "r²SCAN+rVV10", "program": "our DFT code", "energy_above_hull_meV_per_atom": 0, "magnetic_order": "none"}, "notes_on_the_results": {"notes": ["VASP then ran HSE06 on four of the defect's structures and on the perfect cell, with the atoms held. Those are the states that were stable in r²SCAN or might become so, and the hybrid hasn't tested any other charge. The valence-band top is the perfect cell's highest level, moved by r²SCAN's step from its k-point to the true top, and the gap of 1.6 eV is HSE06's by our DFT code.", "Its levels in HSE06 aren't settled, since not every run finished soundly.", "Counting from the valence-band top, the study from r²SCAN+rVV10's energies, in the same gap, has (+2/+1) at 0.98 eV; (+1/0) not settled. Not all of that study's levels are settled.", "These further numbers aren't settled. By HSE06's own states, at +2, +1 and 0, (+2/0) lies 0.59 eV above the valence-band top.", "The remaining notes are on the crystal's structure and ground state.", "At its size, the gap in r²SCAN+rVV10 is typically 20 to 40% too narrow, by our tests, and can be under half the real one."]}, "run_times": {"this_property": ["Our DFT code, r²SCAN single point, 2 runs (17 atoms): 10 s (32 k-points) and 21 s (147 k-points) on 4 vCPUs (AMD EPYC).", "Our DFT code, r²SCAN single point with band energies (17 atoms, 75 k-points, bands at 36 k-points): 9 s on 16 vCPUs (AMD EPYC).", "Our DFT code, r²SCAN single point with band energies (17 atoms, 75 k-points, bands at 14 k-points): 19 s on 4 vCPUs (AMD EPYC).", "Our DFT code, HSE06 single point with band energies (17 atoms, 32 k-points, bands at 1 k-point): 99 s on 16 vCPUs (AMD EPYC).", "Our DFT code, r²SCAN single point with band energies (17 atoms, 75 k-points, bands at 4 k-points): 17 s on 4 vCPUs (Intel Xeon).", "Our DFT code, r²SCAN DFPT Γ-point phonons, permittivity and Born charges with their ground state (17 atoms, 147 k-points, further k-points of its own for the field's response): 84 s on 16 vCPUs (AMD EPYC).", "pydefect, finite-size charge corrections, 23 runs: 2 to 4 s each on 4 vCPUs (AMD EPYC), summing to 66 s.", "Its runs, timed or not, include those on the perfect crystal, and the semilocal search for the defect's structures."]}}